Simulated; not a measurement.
{"formula": "Nb3WIr4", "space_group": "Pmmm", "property": "Mössbauer parameters", "of": {"nucleus": "193Ir"}, "method": {"name": "r²SCAN", "program": "dft", "known_error": "These runs use's own PAW data, which differ from the ground state's."}, "notes": ["Spin–orbit coupling is left out, which can move the gradients at and beside W and Ir. In our tests it moved some heavy elements' by next to nothing, and Bi's in Bi₂Se₃ by over half."], "caution": "Some of these results are doubtful; see the notes after them.", "values": {"sites": {"Ir1": {"isomer_shift_mm_per_s": 0.99, "quadrupole_splitting_mm_per_s": 0.98, "Vzz_1e21_V_per_m2": 6.26, "asymmetry": 0.33, "Vzz_axis": "along a"}, "Ir2": {"isomer_shift_mm_per_s": 1.04, "quadrupole_splitting_mm_per_s": 0.15, "Vzz_1e21_V_per_m2": 0.92, "asymmetry": 0.38, "Vzz_axis": "along c"}, "Ir3": {"isomer_shift_mm_per_s": 1.01, "quadrupole_splitting_mm_per_s": 0.31, "Vzz_1e21_V_per_m2": 1.82, "asymmetry": 0.8, "Vzz_axis": "along a"}}, "mean_isomer_shift_mm_per_s": 1.01}, "structure": {"cell": {"a": 3.884, "b": 3.999, "c": 8.042}, "sites": [["Nb", "1a", 0, 0, 0], ["Nb", "2r", 0, 0.5, 0.2605], ["W", "1c", 0, 0, 0.5], ["Ir", "1f", 0.5, 0.5, 0], ["Ir", "1h", 0.5, 0.5, 0.5], ["Ir", "2s", 0.5, 0, 0.2542]], "relaxed_in": "r²SCAN", "starting_structure": "a calculated one from the Alexandria database"}, "ground_state": {"method": "r²SCAN", "program": "dft", "energy_above_hull_meV_per_atom": 23, "magnetic_order": "none"}, "notes_on_the_results": {"notes": ["The parameters are for atoms at rest. Velocities are for the γ ray of 73 keV. The splitting has the sign of eQVzz, for the ground level's tabulated quadrupole moment Q of +751 mb (Stone, IAEA, INDC(NDS)-0833, 2021). A site's number counts its element's sites in the structure's order.", "At Ir2, a coarser mesh of k-points changes the quadrupole splitting by 0.02 mm/s.", "By Löwdin's projections in the DFT code, Ir1's d orbitals hold 7.91 electrons, and dxy + dx²−y² − (dxz + dyz)/2 − dz² is 0.00, with z along the axis of Vzz; Ir2's d orbitals hold 7.88 electrons, and dxy + dx²−y² − (dxz + dyz)/2 − dz² is −0.03, with z along the axis of Vzz; Ir3's d orbitals hold 7.90 electrons, and dxy + dx²−y² − (dxz + dyz)/2 − dz² is +0.01, with z along the axis of Vzz. These counts move charge from anions to cations, so they compare only between sites with like neighbours, and to about 0.03 electron. A positive imbalance makes Vzz more positive, but uneven p orbitals, which aren't counted, often outweigh it.", "The isomer shift is against Ir metal, from the density at the nucleus by a straight line that is fitted to the measured shifts of 7 sites. So few sites make the known error itself unsure, and five of them are complex ions, which we calculated in salts of our own choice."]}, "run_times": {"this_property": ["r²SCAN single point with electric field gradients (8 atoms, 3,150 k-points): 2.7 min on 4 vCPUs (Intel Xeon).", "r²SCAN single point with electric field gradients on a coarser k-mesh as a check (8 atoms, 1,408 k-points): 92 s on 4 vCPUs (Intel Xeon).", "r²SCAN single point (8 atoms, 700 k-points): 32 s on 4 vCPUs (AMD EPYC).", "Together these used 19 vCPU-minutes."]}}